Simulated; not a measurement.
{"property": "hyperfine couplings of a paramagnetic defect, as ESR and ENDOR would see them", "host": "α-Al₂O₃", "formula": "Al2O3", "defect": "Ge on a site of Al next to N on a site of O", "symbol": "Ge_Al–N_O", "charge": -1, "spin_S": "1/2", "method": "Every coupling is calculated by DFT, and not measured, in the plane-wave PAW program VASP 6.6.1 (a patched build), with the tensors as in Szász, Hornos, Marsman and Gali (Phys. Rev. B 88, 075202). Each is under its method's name: the screened hybrid HSE06; DD-PBE0, an unscreened hybrid with a share of 1/ε∞ = 0.322 of exact exchange (with ε∞ from r²SCAN in our DFT code); the meta-GGA r²SCAN; or the GGA PBEsol. With less exact exchange a trapped carrier tends to spread further. The cell has 190 sites, on r²SCAN's lattice from our DFT code, with the Γ point alone, a cutoff of 400 eV and the PAW files Al_GW, Ge_d_GW, N and O. The starting structure and the spin came from an earlier search over sites, shapes and spins, in r²SCAN and HSE06 in our DFT code. HSE06 relaxed it at that spin, aiming at forces under 0.05 eV/Å. Each method was then made self-consistent at that one structure and spin, from HSE06's orbitals. The contact term includes VASP's perturbative term for the core's polarisation at N and O, which VASP finds with a GGA's potential in every method. It leaves out the frozen core's polarisation at Al and Ge. The calculation is scalar-relativistic, with no spin–orbit coupling, and so has no g shift and no orbital term. It has no vibrations either. Nuclear spins, moments and abundances are from EasySpin's table, after Stone (IAEA INDC(NDS)-0658 and 0650).", "lab_check": "For nuclei other than transition-metal guests' own, the method passed its check against 73 measured couplings of 45 centres: HSE06's median error in a coupling's size was 7%, with 65 within 30%. DD-PBE0's was 7%, r²SCAN's 10% and PBEsol's 19%. HSE06's median error in 16 measured quadrupole couplings' sizes was 8%, and 58 of 71 centres had the point group of their source's model. Signs weren't checked, and many of the measured values were read from abstracts or from others' tables. Another 8 measured centres have no finished calculation.", "known_error": "In tests in HSE06 on a few centres, the largest coupling of the atom with the most spin changed by up to 7% in a cell twice as large (5 centres, in SiC, AlN, Si₃N₄ and HfO₂), by up to 3% with a higher cutoff and finer grids (9 centres), and by under 1% when relaxed further (10). In the first two of those tests, weaker couplings changed by up to 11% and 6%. All of those were at the Γ point. For five more centres in smaller cells of InGaZnO₄, In₂O₃ and ZnO, three of them at a mean-value point, the higher cutoff and finer grids changed none by over 4%. In narrower gaps the spin reaches further, and the errors are larger: for Se⁺ in Si, in PBEsol, 512 sites on a mesh changed the nearest Si's coupling by about 20%, and a weaker one by over a factor of two. Each PAW file was tested on a few small radicals or free ions, against all-electron X2C in PySCF in the same functional, with the coupling's operator by our own code. Each isotope below has VASP's error in a for the worst test with s-like spin, and for the worst with pure p or d spin, whose a comes from polarisation alone, where there was such a test. Those errors are percentages of the all-electron HSE06 value, and a positive one lies on the side away from zero. With p or d spin, much of r²SCAN's and PBEsol's difference from HSE06 in a is this error in the core's treatment, so b and the atoms' spins compare the functionals more fairly. The field gradients weren't tested in that way. Quadrupole couplings of B, Zn, Ga, Ge and In may be somewhat off. Searching 61 defects again, with three times the random moves, found a lower state at 7 of their 183 stable charges (4%).", "definitions": "Couplings are for H = S·A·I, with the state's whole spin S, and include the sign of the isotope's magnetic moment. The isotropic part a is the contact term. The axial part b is half of the dipolar principal value of largest size, so an axial tensor has a + 2b along its axis and a − b across it. At g = 2, 28.0 MHz splits a line by 1 mT. Vzz is the electric field gradient's principal value of largest size, and η is |Vxx − Vyy|/|Vzz|. In the methods other than HSE06, b and Vzz are from the principal values whose axes lie nearest to HSE06's. An atom's spin is the net spin, in electrons, of all the space that is nearer to it than to any other atom, so a vacancy's is shared among its neighbours. The parts by angular momentum are those within its PAW sphere, which misses much of a diffuse orbital and can take in some of a neighbour's. Places are in Å from the defect's middle. They and the axes are in the Cartesian frame of the primitive cell below. A small v is a vacancy.", "notes": ["In the search this charge was never the lowest, at any Fermi level in the gap, so it would be seen only out of equilibrium, as after light or irradiation.", "The quadrupole coupling of Al may be somewhat too small, through its PAW file."], "structure_in_HSE06": {"in_words": "One Ge lies on a 6-fold site of Al, with 1 N at 1.79 Å and 5 O at 1.98 to 2.39 Å. One N lies on a 4-fold site of O, with 1 Ge at 1.79 Å and 3 Al at 1.84 to 1.93 Å. Those two atoms are 1.79 Å apart.", "atoms_as_element_x_y_z_spin": ["Ge -0.83 0.06 -0.33 0.43", "N 0.83 -0.06 0.33 0.10", "Al 1.48 1.45 1.15 0.00", "Al 1.47 -1.28 1.63 0.00", "Al 1.46 -1.30 -1.02 0.00", "O -1.91 -1.45 0.36 0.10", "O -1.69 1.70 0.37 0.10", "O -0.14 -1.25 -1.96 0.05", "O -0.19 1.42 -1.95 0.06", "O -2.50 0.02 -2.03 0.10", "O 2.97 -1.34 0.30 0.01", "O 0.73 -2.62 0.32 0.00"]}, "spin_on_all_atoms_by_element": {"HSE06": {"Al": 0.02, "Ge": 0.43, "N": 0.1, "O": 0.45}, "DD-PBE0": {"Al": 0.02, "Ge": 0.43, "N": 0.1, "O": 0.45}, "r²SCAN": {"Al": 0.02, "Ge": 0.42, "N": 0.1, "O": 0.46}, "PBEsol": {"Al": 0.04, "Ge": 0.39, "N": 0.1, "O": 0.47}}, "isotopes": {"⁷³Ge": {"I": "9/2", "γ/2π_MHz/T": -1.49, "Q_barn": -0.19, "natural_abundance_percent": 7.73, "tests_on_radicals": {"with s-like spin": {"all_electron_a_in_HSE06_MHz": -209, "VASP's_error_percent": {"HSE06": -3, "r²SCAN": -4, "PBEsol": 0}}, "with pure p spin": {"all_electron_a_in_HSE06_MHz": -60.2, "VASP's_error_percent": {"HSE06": -12, "r²SCAN": -18, "PBEsol": 1}}, "VASP's_error_in_b_in_HSE06_percent": -1}}, "¹⁴N": {"I": "1", "γ/2π_MHz/T": 3.078, "Q_barn": 0.02044, "natural_abundance_percent": 99.632, "tests_on_radicals": {"with s-like spin": {"all_electron_a_in_HSE06_MHz": 127, "VASP's_error_percent": {"HSE06": 2, "r²SCAN": 13, "PBEsol": 5}}, "with pure p spin": {"all_electron_a_in_HSE06_MHz": 26.2, "VASP's_error_percent": {"HSE06": 6, "r²SCAN": 67, "PBEsol": 22}}, "VASP's_error_in_b_in_HSE06_percent": 3}}, "¹⁷O": {"I": "5/2", "γ/2π_MHz/T": -5.774, "Q_barn": -0.0256, "natural_abundance_percent": 0.038, "tests_on_radicals": {"with s-like spin": {"all_electron_a_in_HSE06_MHz": -275, "VASP's_error_percent": {"HSE06": 3, "r²SCAN": 15, "PBEsol": 6}}, "with pure p spin": {"all_electron_a_in_HSE06_MHz": -58.8, "VASP's_error_percent": {"HSE06": 5, "r²SCAN": 69, "PBEsol": 19}}, "VASP's_error_in_b_in_HSE06_percent": 2}}, "²⁷Al": {"I": "5/2", "γ/2π_MHz/T": 11.103, "Q_barn": 0.1466, "natural_abundance_percent": 100.0, "tests_on_radicals": {"with s-like spin": {"all_electron_a_in_HSE06_MHz": 640, "VASP's_error_percent": {"HSE06": -1, "r²SCAN": -5, "PBEsol": 0}}, "with pure p spin": {"all_electron_a_in_HSE06_MHz": -118, "VASP's_error_percent": {"HSE06": 4, "r²SCAN": 11, "PBEsol": -4}}, "VASP's_error_in_b_in_HSE06_percent": 0}}}, "about_the_shells": "No symmetry was imposed on the runs. The approximate point group has those of the crystal's operations that keep the nearby atoms within 0.07 Å (0.2 Å in a flexible network, if its bonds match), and the main spins and their couplings within 15%, in HSE06 or on a mesh if one was run. Spins and tensors are averaged over it, since the supercell and its k-point often have less symmetry than the defect. Where they split like nuclei by more than that, the group found is too low. A shell is the nuclei of one element that lie about as far from the defect's middle and whose principal values match within about 5% of the largest, by symmetry or by chance. Its values are their mean, and its place, neighbours and axis are those of one of them. Only the defect's own atoms, those with the most spin and the most strongly coupled are given, and none that lies nearly as close to the defect's image in the next cell. The values are for one frozen structure, whose spin can be gathered on fewer atoms than ESR finds. A real centre that hops or tunnels between like distortions shows their average, and one on another of the host's sites may differ.", "approximate_point_group": "C1", "shells": [{"nucleus": "⁷³Ge", "count": 1, "role": "the defect's own and the one with the most spin in HSE06", "place_Å": "-0.83 0.06 -0.33", "neighbours": "1 N at 1.79 Å and 4 O at 1.98 to 2.21 Å", "spin_on_each_atom": {"HSE06": 0.427, "DD-PBE0": 0.432, "r²SCAN": 0.425, "PBEsol": 0.39}, "spin_in_its_sphere_in_HSE06": {"s": 0.344, "p": 0.101}, "isotropic_a_MHz": {"HSE06": -1298, "DD-PBE0": -1326, "r²SCAN": -1268, "PBEsol": -1182}, "axial_b_MHz": {"HSE06": -11.8, "DD-PBE0": -12.2, "r²SCAN": -11.9, "PBEsol": -10.1}, "principal_values_in_HSE06_MHz": [-1321, -1286, -1285], "axis_of_b_in_HSE06": "0.76 -0.06 0.65", "quadrupole_coupling_eQVzz/h_MHz": {"HSE06": 111, "DD-PBE0": 114, "r²SCAN": 108, "PBEsol": 98.5}, "η_in_HSE06": 0.14}, {"nucleus": "¹⁴N", "count": 1, "role": "the defect's own", "place_Å": "0.83 -0.06 0.33", "from_the_nearest_atom_with_the_most_spin_Å": 1.79, "neighbours": "1 Ge at 1.79 Å and 3 Al at 1.84 to 1.93 Å", "spin_on_each_atom": {"HSE06": 0.098, "DD-PBE0": 0.097, "r²SCAN": 0.098, "PBEsol": 0.1}, "spin_in_its_sphere_in_HSE06": {"s": 0.01, "p": 0.069}, "isotropic_a_MHz": {"HSE06": 27.2, "DD-PBE0": 27.4, "r²SCAN": 28.1, "PBEsol": 27.4}, "core's_part_of_a_in_HSE06_MHz": -4.93, "axial_b_MHz": {"HSE06": 5.63, "DD-PBE0": 5.61, "r²SCAN": 5.67, "PBEsol": 5.51}, "principal_values_in_HSE06_MHz": [38.5, 21.6, 21.5], "axis_of_b_in_HSE06": "0.96 -0.09 0.28", "quadrupole_coupling_eQVzz/h_MHz": {"HSE06": 1.93, "DD-PBE0": 1.95, "r²SCAN": 1.97, "PBEsol": 1.83}, "η_in_HSE06": 0.46}, {"nucleus": "¹⁷O", "count": 2, "place_Å": "-1.91 -1.45 0.36", "from_the_nearest_atom_with_the_most_spin_Å": 1.98, "neighbours": "3 Al at 1.82 to 1.98 Å and 1 Ge at 1.98 Å", "spin_on_each_atom": {"HSE06": 0.104, "DD-PBE0": 0.104, "r²SCAN": 0.103, "PBEsol": 0.103}, "spin_in_its_sphere_in_HSE06": {"s": 0.015, "p": 0.076}, "isotropic_a_MHz": {"HSE06": -133, "DD-PBE0": -135, "r²SCAN": -134, "PBEsol": -125}, "core's_part_of_a_in_HSE06_MHz": 11.5, "axial_b_MHz": {"HSE06": -16.5, "DD-PBE0": -16.8, "r²SCAN": -16.4, "PBEsol": -15.5}, "principal_values_in_HSE06_MHz": [-166, -116, -116], "axis_of_b_in_HSE06": "0.43 0.82 -0.38", "quadrupole_coupling_eQVzz/h_MHz": {"HSE06": 2.22, "DD-PBE0": 2.21, "r²SCAN": 2.16, "PBEsol": 2.14}, "η_in_HSE06": 0.55}, {"nucleus": "¹⁷O", "count": 1, "place_Å": "-2.50 0.02 -2.03", "from_the_nearest_atom_with_the_most_spin_Å": 2.39, "neighbours": "3 Al at 1.79 to 1.91 Å", "spin_on_each_atom": {"HSE06": 0.095, "DD-PBE0": 0.096, "r²SCAN": 0.097, "PBEsol": 0.096}, "spin_in_its_sphere_in_HSE06": {"s": 0.009, "p": 0.065}, "isotropic_a_MHz": {"HSE06": -82.9, "DD-PBE0": -85.8, "r²SCAN": -88.2, "PBEsol": -72.8}, "core's_part_of_a_in_HSE06_MHz": 10.4, "axial_b_MHz": {"HSE06": -14.1, "DD-PBE0": -14.2, "r²SCAN": -14.5, "PBEsol": -13.7}, "principal_values_in_HSE06_MHz": [-111, -68.8, -68.8], "axis_of_b_in_HSE06": "0.61 0.12 0.78", "quadrupole_coupling_eQVzz/h_MHz": {"HSE06": 2.73, "DD-PBE0": 2.78, "r²SCAN": 2.55, "PBEsol": 2.37}, "η_in_HSE06": 0.68}, {"nucleus": "¹⁷O", "count": 1, "place_Å": "-0.19 1.42 -1.95", "from_the_nearest_atom_with_the_most_spin_Å": 2.21, "neighbours": "3 Al at 1.82 to 1.95 Å and 1 Ge at 2.21 Å", "spin_on_each_atom": {"HSE06": 0.057, "DD-PBE0": 0.058, "r²SCAN": 0.057, "PBEsol": 0.058}, "spin_in_its_sphere_in_HSE06": {"s": 0.006, "p": 0.04}, "isotropic_a_MHz": {"HSE06": -55.1, "DD-PBE0": -56.4, "r²SCAN": -57.4, "PBEsol": -50.9}, "core's_part_of_a_in_HSE06_MHz": 6.29, "axial_b_MHz": {"HSE06": -8.84, "DD-PBE0": -8.95, "r²SCAN": -8.9, "PBEsol": -8.48}, "principal_values_in_HSE06_MHz": [-72.8, -46.3, -46.3], "axis_of_b_in_HSE06": "-0.31 -0.63 0.71", "quadrupole_coupling_eQVzz/h_MHz": {"HSE06": 2.37, "DD-PBE0": 2.38, "r²SCAN": 2.23, "PBEsol": 2.19}, "η_in_HSE06": 0.63}, {"nucleus": "¹⁷O", "count": 1, "place_Å": "-0.14 -1.25 -1.96", "from_the_nearest_atom_with_the_most_spin_Å": 2.2, "neighbours": "3 Al at 1.81 to 1.94 Å and 1 Ge at 2.20 Å", "spin_on_each_atom": {"HSE06": 0.054, "DD-PBE0": 0.054, "r²SCAN": 0.053, "PBEsol": 0.055}, "spin_in_its_sphere_in_HSE06": {"s": 0.005, "p": 0.038}, "isotropic_a_MHz": {"HSE06": -47.1, "DD-PBE0": -48.2, "r²SCAN": -49.5, "PBEsol": -43.3}, "core's_part_of_a_in_HSE06_MHz": 6.1, "axial_b_MHz": {"HSE06": -8.48, "DD-PBE0": -8.58, "r²SCAN": -8.54, "PBEsol": -8.18}, "principal_values_in_HSE06_MHz": [-64.0, -38.6, -38.6], "axis_of_b_in_HSE06": "-0.52 0.50 0.69", "quadrupole_coupling_eQVzz/h_MHz": {"HSE06": 2.14, "DD-PBE0": 2.15, "r²SCAN": 1.99, "PBEsol": 1.94}, "η_in_HSE06": 0.49}, {"nucleus": "²⁷Al", "count": 1, "place_Å": "-0.92 2.85 1.65", "from_the_nearest_atom_with_the_most_spin_Å": 3.42, "neighbours": "6 O at 1.84 to 2.00 Å", "spin_on_each_atom": {"HSE06": 0.004, "DD-PBE0": 0.004, "r²SCAN": 0.004, "PBEsol": 0.005}, "spin_in_its_sphere_in_HSE06": {"s": 0.001, "p": 0.002, "d": 0.001}, "isotropic_a_MHz": {"HSE06": 13.2, "DD-PBE0": 12.4, "r²SCAN": 13.8, "PBEsol": 17.1}, "axial_b_MHz": {"HSE06": 1.21, "DD-PBE0": 1.21, "r²SCAN": 1.2, "PBEsol": 1.2}, "principal_values_in_HSE06_MHz": [15.7, 12.2, 11.9], "axis_of_b_in_HSE06": "0.50 0.52 0.69", "quadrupole_coupling_eQVzz/h_MHz": {"HSE06": -4.39, "DD-PBE0": -4.43, "r²SCAN": -4.22, "PBEsol": -4.22}, "η_in_HSE06": 0.4}, {"nucleus": "²⁷Al", "count": 1, "place_Å": "1.46 1.44 -2.71", "from_the_nearest_atom_with_the_most_spin_Å": 3.59, "neighbours": "6 O at 1.82 to 1.99 Å", "spin_on_each_atom": {"HSE06": 0.003, "DD-PBE0": 0.003, "r²SCAN": 0.003, "PBEsol": 0.003}, "spin_in_its_sphere_in_HSE06": {"s": 0.001, "p": 0.001, "d": 0.001}, "isotropic_a_MHz": {"HSE06": 8.67, "DD-PBE0": 8.06, "r²SCAN": 8.93, "PBEsol": 11.4}, "axial_b_MHz": {"HSE06": 0.67, "DD-PBE0": 0.67, "r²SCAN": 0.66, "PBEsol": 0.66}, "principal_values_in_HSE06_MHz": [10.0, 8.2, 7.79], "axis_of_b_in_HSE06": "0.95 -0.15 -0.28", "quadrupole_coupling_eQVzz/h_MHz": {"HSE06": -3.37, "DD-PBE0": -3.41, "r²SCAN": -3.22, "PBEsol": -3.2}, "η_in_HSE06": 0.88}], "agreement_between_methods": {"about": "Each is against HSE06. The overlap is 1 − Σ|s − s′|/Σ(|s| + |s′|) over all atoms, and is 1 where their spins are the same. The counts and the mean are over the shells above that have a principal value of 5 MHz or more in HSE06, and the mean is of the changes' sizes, in the principal value whose axis lies nearest to that of HSE06's largest.", "DD-PBE0": {"overlap_of_the_atoms'_spins": 0.99, "shells_with_the_same_sign_of_a": "8 of 8", "same_strongest_shell": true, "mean_change_in_the_largest_principal_value_percent": 3}, "r²SCAN": {"overlap_of_the_atoms'_spins": 0.99, "shells_with_the_same_sign_of_a": "8 of 8", "same_strongest_shell": true, "mean_change_in_the_largest_principal_value_percent": 3}, "PBEsol": {"overlap_of_the_atoms'_spins": 0.96, "shells_with_the_same_sign_of_a": "8 of 8", "same_strongest_shell": true, "mean_change_in_the_largest_principal_value_percent": 11}}, "host_crystal": {"space_group": "R-3c", "primitive_cell_Å": ["-4.7596 0.0000 0.0000", "2.3798 -4.1219 0.0000", "-2.3798 1.3740 4.3321"], "supercell_matrix": [[-2, -3, -1], [0, 2, -1], [3, 0, -1]], "nearest_image_Å": 12.7}, "run_times": ["a rough start in PBEsol or PBEsol+U, an HSE06 relaxation, and the couplings in HSE06 and then in the three other methods, in VASP (190 atoms): 3,932 s on 16 vCPUs (AMD EPYC)."]}